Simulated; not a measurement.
{"property": "capture of carriers at a defect's level", "host": "monoclinic HfO₂", "formula": "HfO2", "space_group": "P2_1/c", "defect": "C on a site of O next to a vacancy of O", "symbol": "C_O–v_O", "level": "(+2/+1)", "lies_on": "site 1 of O's 2 kinds (4 Hf at a mean 2.20 Å in the crystal) and site 2 of O's 2 kinds (3 Hf at a mean 2.08 Å in the crystal)", "method": "Every value is calculated by DFT, and not measured, in our plane-wave PAW DFT code. Each is under its method's name: the screened hybrid HSE06; DD-r²SCAN, which is r²SCAN with a share of 1/ε∞ = 0.22 of unscreened exact exchange; the middle-range hybrid HISS; or plain r²SCAN, whose gap is too narrow. The cell has 144 sites, on r²SCAN's lattice, with one mean-value k-point and smooth cutoffs centred on 510 eV (HSE06 and HISS) and 540 eV (DD-r²SCAN and r²SCAN). Each charge's start came from a search of many sites, shapes and spins in r²SCAN and HSE06, on an earlier build. HSE06 relaxed those starts. To find two states that a downhill path joins, one charge's structure is then given the other charge and relaxed. Each method relaxed both states at those spins, and followed each along the line through the minima, with closed shells kept unpolarised. Lower electronic states were searched for at both minima's structures, and not at the other points. The points take a looser SCF tolerance than the default, which moved a test's energy by under 0.2 meV. Where the carrier leaves its orbital on the defect, the difference of the two curves is extended as a straight line. Levels have Kumagai and Oba's correction (Phys. Rev. B 89, 195205), and count from that method's own band edges. The ions beyond the cell are added, as a second vibration that a point charge displaces, to the relaxation energies, Huang–Rhys factors, light, barriers and cross-sections. Cross-sections follow Alkauskas, Yan and Van de Walle (Phys. Rev. B 90, 075202), on each method's anharmonic curves. All take HSE06's electron–phonon coupling with the bands within 26 meV of the edge, uncorrected for the cell's charge, and a point charge's Sommerfeld factor at HSE06's harmonic mean mass. That analysis is by our own code. There is no spin–orbit coupling, dispersion term, vibrational entropy or narrowing of the gap by vibrations.", "lab_check": {"result": "This kind missed most of the marks that were set before it was compared with measurements. Only its levels passed. The figures are HSE06's, mostly for Si, Ge and GaN, and no gate oxide or silicon nitride was checked.", "levels": "Passed in HSE06 and DD-r²SCAN, and missed in the other two. 55 of 57 were found, and missed by 0.13 eV on average (10% of the gap), and by up to 0.67. DD-r²SCAN's missed by 0.13, HISS's by 0.18 and r²SCAN's by 0.28. Differences within a host missed by 0.14 eV, which is 90% of their mean size, though those over 0.2 eV had the right sign in 93% of pairs. The only three in oxides (Ga₂O₃ and ZnO) were all about 0.4 eV too shallow (34 to 71% of their depth). HSE06's gaps of GaN and AlN are 8% too narrow, and the other hybrids' 5 to 16% too wide. Oxides' gaps may be further off.", "relaxation_energies": "Missed. 20 were too large by 0.17 eV on average (53% of the measured mean), as an offset and not a factor, and the other hybrids' were larger still. In GaN about 0.07 eV of that comes from how the measured ones are defined. Changes within a host were good to 28%, and those over 0.1 eV had the right sign in 96% of pairs. Ten phonon energies were 37% too low, largely as they leave out the ions beyond the cell.", "light": "Missed. All 16 energies were too low, by 0.45 eV on average (17%; DD-r²SCAN's missed by 12% and HISS's by 11%) and by up to 1.3 in ZnO, though changes over 0.2 eV within a host all had the right sign. Ten widths in GaN were within 11% on average, but their order was unreliable.", "cross_sections": "Missed badly. 30 of 44 got a value. The 16 that release under three times their relaxation energy were off by a median factor of 10, and by up to 10⁵. The other 14 were off by a median factor of about 6,000, and by up to 10¹⁰ or more, nearly all too low, as were all 7 at attractive centres.", "barriers": "Missed. The cross-sections' own had a value for only 11, which missed by 0.02 eV on average, or as much as their size. Of the 16 classical barriers on the curves, 8 were under 0.1 eV, and the rest were 0.12 to 2.3 eV. So a high barrier or a small cross-section here doesn't show that the real capture is slow."}, "known_error": "A random sample, of 69 levels of 25 defects, was repeated in HSE06 in a cell about twice as large, at one k-point. In gaps over 2 eV the levels moved by 0.3% of the gap on average, the relaxation energies by 1.5% of their mean and the barriers by 5% of theirs. In narrower gaps those were 1.3%, 7% and 27%, the last mostly in a few cases. Cross-sections typically moved under twofold, but at worst by over 10⁵ (in Ge). By the later, fuller set of those repeats, about one in nine distances between the minima, and one in seven Huang–Rhys factors, moved by 10% or more. Searching 26 crossings in all coordinates changed their barriers by about 20% of their mean, and lowered 5 by over 0.1 eV. In a small cell, VASP's HSE06 repeated 172 sums of the two relaxation energies to 0.3% of their mean in the wider gaps, and to 0.5% in the narrower. In one more it ended in another electronic state, and was 55% higher. A barrier that rests on an extended curve is rough. Searching 61 defects again, with three times the random moves, found a lower state at 7 of their 183 stable charges (4%).", "definitions": "Q is the mass-weighted distance along the straight line from the higher charge's minimum (x = 0) to the lower's (x = 1). A charge's relaxation energy is its energy at the other's structure above its own minimum. Its phonon energy is from the cell's curvature along Q about that minimum, and its Huang–Rhys factor counts the phonons in its relaxation. A barrier on the curves is the least classical energy at which the two states meet, with the carrier at its band's edge. Tunnelling or a crossing off the line can make a real activation energy far lower, and a repulsive centre's field adds to it. Marcus's is (released − λ)²/4λ, for the mean relaxation energy λ, where the two are within twofold. A capture is inverted if it releases more than the final charge's relaxation energy. Light's energies are vertical ones, between the level and that band's edge. They're given where they lie in the gap and both charges keep the carrier on the defect, and don't show that it glows. A width is at half height, for a Gaussian. It takes one vibration along the line for all those in the cell, and so is narrower than they would give wherever soft and stiff ones both take part. A cross-section is for direct capture by many phonons alone, into one final structure, and is the coefficient over √(3kT/m), with the density-of-states mass. It leaves out capture through excited or hydrogen-like states, other vibrations, Auger capture and light, so a real one can be far larger. The carrier is taken to be in its band, though many oxides trap holes by themselves. A host's atom between the sites, with an empty site beside it, has sometimes just swung aside by about 1 Å, with its bonds whole. A small v is a vacancy.", "notes_with_values_in_HSE06_unless_they_name_another_method": ["In this host HSE06 traps a hole with no defect, about 0.11 eV from its band's edge. So a defect binds one only by as much as its level is deeper than that.", "Some of these results are doubtful; see the notes after them."], "band_gap_eV": {"HSE06": 5.72, "DD-r²SCAN": 6.58, "HISS": 6.58, "r²SCAN": 4.59}, "level_above_valence_band_eV": {"HSE06": 1.92, "DD-r²SCAN": 2.16, "HISS": 2.37, "r²SCAN": 1.0}, "distance_between_the_minima_u½Å": {"HSE06": 5.86, "DD-r²SCAN": 5.78, "HISS": 5.88, "r²SCAN": 5.59}, "longest_move_of_an_atom_Å": {"HSE06": 0.66, "DD-r²SCAN": 0.65, "HISS": 0.68, "r²SCAN": 0.6}, "part_of_each_relaxation_energy_from_ions_beyond_the_cell_eV": 0.28, "states": [{"charge": 2, "net_spin_μB": 0, "structure_in_HSE06": "One C lies 0.53 Å from a 4-fold site of O, with 1 O at 1.63 Å and 4 Hf at 2.16 to 2.51 Å. A 3-fold site of O is empty, 2.15 Å from the C.", "relaxation_energy_eV": {"HSE06": 1.54, "DD-r²SCAN": 1.51, "HISS": 1.63, "r²SCAN": 1.2}, "phonon_energy_meV": {"HSE06": 33, "DD-r²SCAN": 32, "HISS": 35, "r²SCAN": 28}, "Huang_Rhys_factor": {"HSE06": 41.0, "DD-r²SCAN": 42.0, "HISS": 42.0, "r²SCAN": 37.0}}, {"charge": 1, "net_spin_μB": 1, "structure_in_HSE06": "One C lies 0.45 Å from a 4-fold site of O, with 4 Hf at 2.12 to 2.36 Å and 2 O at 2.59 to 2.65 Å. A 3-fold site of O is empty, 2.09 Å from the C.", "relaxation_energy_eV": {"HSE06": 3.23, "DD-r²SCAN": 3.45, "HISS": 3.49, "r²SCAN": 3.16}, "phonon_energy_meV": {"HSE06": 32, "DD-r²SCAN": 32, "HISS": 33, "r²SCAN": 31}, "Huang_Rhys_factor": {"HSE06": 96.0, "DD-r²SCAN": 100.0, "HISS": 100.0, "r²SCAN": 97.0}}], "electron_capture": {"reaction": "C_O–v_O(+2) + e⁻ → C_O–v_O(+1)", "centre": "attractive", "energy_released_eV": {"HSE06": 3.8, "DD-r²SCAN": 4.42, "HISS": 4.21, "r²SCAN": 3.58}, "barrier_rests_on_an_extended_curve_in": "HSE06, DD-r²SCAN, HISS and r²SCAN", "barrier_on_the_curves_eV": {"HSE06": 0.0, "DD-r²SCAN": 0.04, "HISS": 0.0, "r²SCAN": 0.01}, "emitted_light_eV": {"HSE06": 0.58, "DD-r²SCAN": 0.97, "HISS": 0.72, "r²SCAN": 0.42}, "absorbed_light_that_frees_the_carrier_eV": {"HSE06": 5.34, "DD-r²SCAN": 5.93, "HISS": 5.84}, "doubts_on_the_cross_section": "A value over 2.7e-14 cm² passes what s-wave scattering allows at 300 K, so it only shows that the capture is very fast.", "direct_multiphonon_cross_section_at_300_K_cm²": {"HSE06": 2.2e-13, "DD-r²SCAN": 7e-14, "HISS": 2.1e-13, "r²SCAN": 1.7e-13}, "its_range_among_the_hybrids_in_decades": 0.5, "in_HSE06": {"coupling_eV_per_u½Å": 0.014, "coupling_taken_at": "C_O–v_O(+1)", "Sommerfeld_factor_at_300_K": 21.0, "coefficient_at_300_K_cm³_per_s": 2e-06, "cross_section_cm²": {"150 K": 4.7e-13, "450 K": 1.3e-13}, "its_activation_energy_near_300_K_eV": -0.03}}, "hole_capture": {"reaction": "C_O–v_O(+1) + h⁺ → C_O–v_O(+2)", "centre": "repulsive", "energy_released_eV": {"HSE06": 1.92, "DD-r²SCAN": 2.16, "HISS": 2.37, "r²SCAN": 1.0}, "barrier_on_the_curves_eV": {"HSE06": 0.07, "r²SCAN": 0.02}, "emitted_light_eV": {"HSE06": 0.38, "DD-r²SCAN": 0.65, "HISS": 0.74}, "its_width_at_0_K_eV": {"DD-r²SCAN": 0.43, "HISS": 0.44}, "absorbed_light_that_frees_the_carrier_eV": {"HSE06": 5.14, "DD-r²SCAN": 5.61, "HISS": 5.86, "r²SCAN": 4.16}, "doubts_on_the_cross_section": "In HSE06, DD-r²SCAN and HISS the curves cross close to the minimum at which the coupling was taken, where a coupling that is linear in the move vanishes, so the cross-section may be off tenfold or more, mostly by being too small.", "direct_multiphonon_cross_section_at_300_K_cm²": {"HSE06": 6.3e-20, "DD-r²SCAN": 7.3e-21, "HISS": 3e-21}, "its_range_among_the_hybrids_in_decades": 1.3, "in_HSE06": {"coupling_eV_per_u½Å": 0.016, "coupling_taken_at": "C_O–v_O(+1)", "Sommerfeld_factor_at_300_K": 0.0014, "coefficient_at_300_K_cm³_per_s": 4.2e-13, "cross_section_cm²": {"150 K": 5e-21, "450 K": 2.4e-19}, "its_activation_energy_near_300_K_eV": 0.09}}, "agreement_between_methods": {"the_level_lies": {"in the gap's lower half": "HSE06, DD-r²SCAN, HISS and r²SCAN"}, "the_lower_barrier_on_the_curves_is": {"the electron's": "HSE06, DD-r²SCAN and HISS", "neither, within 0.05 eV or both too high": "r²SCAN"}, "the_electron's_capture_is": {"inverted": "HSE06, DD-r²SCAN, HISS and r²SCAN"}, "the_hole's_capture_is": {"inverted": "HSE06, DD-r²SCAN and HISS", "not inverted": "r²SCAN"}, "range_of_λ_among_the_hybrids_as_percent_of_its_mean": 7}, "atoms_in_HSE06": {"orbital_that_takes_the_carrier": "By Löwdin's projections at x = 0.5 and one k-point, which can make like atoms differ, it has 49% on C1 (mostly p), 15% on O1 (mostly p) and 7% on Hf2 (mostly d), and 2% on the half of the atoms that is furthest from the defect.", "bonds_and_near_distances_that_change_most_Å_from_+2_to_+1": ["O1–C1 1.632 → 2.589", "Hf7–O1 2.772 → 2.222", "Hf6–O1 2.578 → 2.152", "Hf5–C1 2.507 → 2.335", "Hf4–O1 2.109 → 2.256", "Hf8–O6 2.324 → 2.237", "Hf1–Hf3 4.260 → 4.316", "Hf2–Hf1 3.912 → 3.879"], "shortest_distances_between_a_vacancy's_neighbours_Å": ["Hf–Hf 3.61 → 3.61 (3.31 in the perfect crystal)", "Hf–Hf 3.91 → 3.88 (3.41 in the perfect crystal)", "Hf–Hf 4.26 → 4.32 (3.91 in the perfect crystal)"], "columns": "atom | place at x = 0, in Å from the defect's middle | move to x = 1, in Å | moments at x = 0 and 1, in μB | Bader charges likewise", "nearest_atoms": ["C1 | 0.93 0.37 0.39 | 0.02 -0.29 0.01 | 0.00 0.54 | -1.24 -1.68", "O1 | 0.95 2.00 0.36 | -0.03 0.66 -0.08 | 0.00 0.06 | -1.21 -1.39", "Hf1 | 0.29 1.24 -1.47 | 0.06 0.06 0.20 | 0.00 0.06 | 2.60 2.62", "Hf2 | -0.20 -1.01 1.69 | -0.03 -0.07 0.04 | 0.00 0.04 | 2.65 2.61", "Hf3 | -2.86 -1.52 -0.70 | 0.00 -0.01 0.00 | 0.00 0.00 | 2.72 2.72", "Hf4 | 2.07 1.52 2.08 | -0.08 0.02 -0.15 | 0.00 0.06 | 2.71 2.71", "O2 | -1.90 -2.00 1.08 | -0.03 -0.04 0.00 | 0.00 0.00 | -1.38 -1.38", "Hf5 | 2.41 -1.35 -0.69 | 0.00 -0.05 0.01 | 0.00 0.09 | 2.74 2.72", "O3 | -0.66 0.28 -2.97 | 0.07 0.06 0.11 | 0.00 0.01 | -1.37 -1.38", "O4 | -1.47 -2.81 -1.43 | 0.01 0.00 0.02 | 0.00 0.00 | -1.36 -1.37", "O5 | -1.53 2.13 -1.37 | 0.01 0.00 0.06 | 0.00 0.00 | -1.37 -1.37", "O6 | 0.85 -2.44 0.32 | 0.01 -0.13 0.04 | 0.00 0.06 | -1.41 -1.39", "Hf6 | 2.56 3.74 -0.66 | -0.05 0.02 0.00 | 0.00 0.01 | 2.77 2.77", "Hf7 | -0.27 4.18 1.57 | 0.08 -0.02 -0.07 | 0.00 0.00 | 2.75 2.78", "Hf8 | 2.05 -3.58 1.95 | 0.00 -0.03 0.00 | 0.00 0.00 | 2.78 2.78"]}, "curves_in_HSE06": {"columns": "x | Q in u½Å | the cell's energy in eV above its own minimum, of C_O–v_O(+2) | of C_O–v_O(+1). Brackets mark a point that the curve leaves out, as one charge's electrons are changing their state there or before it, and a dash one that wasn't obtained.", "points": ["-0.49 | -2.87 | 2.695 | (5.920)", "-0.40 | -2.35 | 1.473 | (4.640)", "-0.30 | -1.73 | 0.629 | (3.737)", "-0.23 | -1.35 | 0.334 | (3.408)", "0.00 | 0.00 | 0.000 | (2.941)", "0.17 | 0.98 | 0.084 | 2.426", "0.33 | 1.95 | 0.262 | 1.610", "0.50 | 2.93 | 0.471 | 0.927", "0.67 | 3.91 | 0.694 | 0.423", "0.83 | 4.88 | 0.944 | 0.109", "1.00 | 5.86 | 1.255 | 0.000", "1.19 | 6.98 | 1.749 | 0.155", "1.37 | 8.04 | 2.421 | 0.616", "1.55 | 9.09 | 3.347 | 1.415", "1.73 | 10.16 | (4.624) | 2.613"]}, "host_crystal": {"primitive_cell_Å": ["5.1136 0.0000 -0.0068", "0.0000 5.1816 0.0000", "-0.8647 0.0000 5.2237"], "supercell_matrix": [[-1, 2, -1], [1, 2, 1], [2, -1, -1]], "nearest_image_Å": 12.4, "means_over_directions_in_r²SCAN": {"optical_permittivity": 4.55, "static_permittivity": 17.6, "mean_longitudinal_optical_phonon_meV": 83}, "masses_of_one_band_and_valley_in_HSE06": {"electron": {"density_of_states": 1.6, "harmonic_mean": 1.3}, "hole": {"density_of_states": 3.1, "harmonic_mean": 2.7}}}, "notes_on_the_results": {"notes_with_values_in_HSE06_unless_they_name_another_method": ["This C_O–v_O(+2) lies 0.51 eV above the lowest that was found at that charge, and so is metastable. The level between the two charges' lowest states is at 2.42 eV from the valence band's edge.", "C_O–v_O(+2) is never the lowest charge (a negative U), by at least 0.26 eV: +4 and 0 are equal at 2.49 eV from the valence band's edge.", "At the other charge's structure C_O–v_O(+2) has a lower electronic state than the one whose values are given: by 0.33 eV in HSE06 (net spin 2 μB), 0.50 eV in DD-r²SCAN (net spin 2 μB), 0.50 eV in HISS (net spin 2 μB) and 0.27 eV in r²SCAN (net spin 2 μB).", "C_O–v_O(+1) is never the lowest charge (a negative U), by at least 0.19 eV: +4 and 0 are equal at 2.49 eV from the valence band's edge.", "In HSE06, DD-r²SCAN, HISS and r²SCAN the carrier changes its orbital on the defect between the minima. The curves keep to one orbital, so barriers beyond that change are less sure.", "In HSE06, DD-r²SCAN and HISS an atom moves by over 0.6 Å, so one straight vibration describes the change only roughly."]}, "run_times": ["HSE06 relaxation and search for lower electronic states in our DFT code, 4 runs (143 atoms): 32 to 40 s each on one H100.", "HSE06 in our DFT code: both charges' relaxations, the points of both curves, and the searches for lower electronic states (143 atoms): 376 s on one H100.", "HSE06 relaxation of the perfect supercell, and band edges in the primitive cell, in our DFT code (144 atoms): 19 s on one H200.", "HSE06 electron–phonon couplings with the band edges in our DFT code (143 atoms): 170 s on one H100.", "DD-r²SCAN in our DFT code: both charges' relaxations, the points of both curves, and the searches for lower electronic states (143 atoms): 469 s on one H100.", "DD-r²SCAN relaxation of the perfect supercell, and band edges in the primitive cell, in our DFT code (144 atoms): 17 s on one H200.", "HISS in our DFT code: both charges' relaxations, the points of both curves, and the searches for lower electronic states (143 atoms): 427 s on one H100.", "HISS relaxation of the perfect supercell, and band edges in the primitive cell, in our DFT code (144 atoms): 49 s on one H200.", "r²SCAN in our DFT code: both charges' relaxations, the points of both curves, and the searches for lower electronic states (143 atoms): 1,672 s on 32 vCPUs (AMD EPYC 9755).", "r²SCAN relaxation of the perfect supercell, and band edges in the primitive cell, in our DFT code (144 atoms): 20 s on 32 vCPUs (AMD EPYC)."]}